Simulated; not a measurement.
{"subject": "Diffusion of Al along the coincidence interface of Ir(111) with β-Si3N4(0001)", "series": ["Solutes and the host's own atoms diffusing along the coincidence interface of Ir(111) with β-Si3N4(0001), in which the moving element changes", "Diffusion of Al along interfaces of Ir (fcc), in which the liner or cap changes"], "method": "Plane-wave PAW r²SCAN, at a cutoff of 570 eV, with no spin–orbit coupling, zero-point energy, tunnelling or entropy. The periodic cell has 293 sites and one defect, 13.6 Å from its images. Its size is fixed, as are the atoms at its second interface, 10.9 Å away through the Ir and 12.0 Å on the other side. The perfect crystal's cell has 108 sites, and meshes that are about as dense. A learned potential proposed the defect's forms and the hops between them, some of several atoms at once, from 4.4 Å into the Ir, where heights are negative, to 1.0 Å beyond the interface. The guest wasn't tried on the sites of the Si3N4 or inside that, where it may lie lower. An optimiser of ours then relaxed on r²SCAN's forces the forms that might be lowest, and the forms and saddles of the lowest routes, aiming at 0.03 eV/Å, on 2 k-points and with a Gaussian smearing of 0.25 eV. Those runs had no spin. It passed by those of the host's hops that the potential, corrected by the case's DFT results, put about 0.3 eV or more under their route's top. For some lesser hop it found only a path that stays under the route's top, and no saddle. Hops in which atoms pass from site to site in a ring round the cell were left out. Each relaxed hop was traced from end to end, in steps that move no atom by more than about 1 Å, so a short one may have no points but its ends and its top. No frequencies were calculated. Each energy is a single point on 16 k-points, with a search for lower electronic states, extrapolated from a smearing of 0.15 eV. There the program solves a few k-points and interpolates to the rest, and the search's trials take a coarser mesh. The other methods are such single points on r²SCAN's deciding structures, on 16 k-points, scaled to their own volume of Ir: PBEsol (480 eV, lengths × 0.9959) and RPBE (480 eV, lengths × 1.011). Lengths, charges and moments are r²SCAN's. A route is a chain of hops that carries Al on without end, at least partly along the named direction, and its migration barrier is its highest point over that defect's lowest form. A guest and its vacancy or extra atom travel together, within about half the cell's width, so routes on which they part are left out. Each activation energy counts from the lowest state in its own cell, so where the interface binds the mover it can have a higher one than the crystal and still carry more. An activation energy adds the cost of forming that defect from the lowest state of Al in the same cell, with the host's atoms taken from or given to the perfect crystal.", "known_errors": "In random cases without a gap, a second search, twice as hard and on another potential, changed the easiest direction's value by 0.03 eV on average (2% of the mean value), and by over 0.1 eV in 4 of 32, and the other direction's by 0.02 eV on average (1% of the mean value), and by over 0.1 eV in 3 of 32. In tests, mostly of metals' grain boundaries, a new search in a cell of about twice the area changed the easiest direction's value by 0.15 eV on average (8% of the mean value), and by over 0.1 eV in 7 of 12, and the other direction's by 0.13 eV on average (6% of the mean value), and by over 0.1 eV in 3 of 11. One ordered boundary or interface at 0 K isn't a real one, which is more disordered and has many routes.", "lab_check": "This sort missed its lab check, of activation energies along wires' interfaces. Differences between liners or caps were off by 0.39 eV, or 128% of their measured size. Real liners and caps are often amorphous, and ours are crystals.", "clean_interface": {"method": "r²SCAN", "surface_cells_of_wire_and_partner": [25, 3], "angle_between_their_shortest_lattice_vectors_deg": 30.0, "wire_strain_percent": 0, "partner_principal_strains_percent": [3.2, 3.2], "wire_thickness_A": 10.9, "partner_thickness_A": 12.0, "wire_atoms_in_a_full_layer": 25, "wire_atoms_added_at_the_interface": 0, "wires_outer_layers": [{"atoms": 25, "spacing_from_the_partners_first_layer_A": 2.03}], "pairs_across_the_interface": {"Ir-N": {"shortest_A": 2.04, "within_2.54_A": {"pairs_per_nm2": 9.4, "mean_A": 2.15}}, "Ir-Si": {"shortest_A": 2.26, "within_3.02_A": {"pairs_per_nm2": 13.7, "mean_A": 2.55}}}, "work_of_parting_one_layer_within_the_wire_J_m2": 4.24, "found_by": "learned potentials' searches over translations and the number of the wire's atoms, with the lowest forms relaxed in r²SCAN. The orientation and termination were chosen, and the interface was kept sharp."}, "in_the_perfect_crystal": [{"defect": "Al on a site", "searched": {"PET-MAD": {"starts": 5, "forms": 1}, "r²SCAN": {"forms": 1}}, "forms": [{"form": "A", "Al": {"neighbours_A": {"Ir": [2.71, 2.71, 2.71, 2.71, 2.71, 2.71, 2.71, 2.71, 2.71, 2.71, 2.71, 2.71]}, "next_atom_beyond_those_A": 3.83, "Voronoi_volume_A3": 14.1, "from_the_nearest_Ir_site_A": 0.0, "Bader_charge_e": 2.32}, "over_the_lowest_form_eV": {"r²SCAN": 0.0}}], "lowest_form_over_the_lowest_state_of_Al_here_eV": {"r²SCAN": 0.0, "PBEsol": 0.0, "RPBE": 0.0}}, {"defect": "Al in place of Ir, with one Ir vacancy", "searched": {"PET-MAD": {"starts": 20, "forms": 4, "paths": 6}, "r²SCAN": {"forms": 3, "paths": 2}}, "forms": [{"form": "A", "Al": {"neighbours_A": {"Ir": [2.69, 2.69, 2.69, 2.69, 2.71, 2.71, 2.71, 2.73, 2.73, 2.73, 2.73, 2.78]}, "next_atom_beyond_those_A": 3.79, "Voronoi_volume_A3": 14.2, "from_the_nearest_Ir_site_A": 0.05, "Bader_charge_e": 2.32}, "emptiest_Ir_site_before_it_was_emptied": {"neighbours_A": {"Ir": [2.72, 2.72, 2.72, 2.72, 2.72, 2.72, 2.72, 2.72, 2.72, 2.72, 2.72, 2.72]}, "next_atom_beyond_those_A": 3.84, "Voronoi_volume_A3": 14.2}, "nearest_atom_to_that_site_now_A": 2.67, "Al_to_that_A": 5.38, "over_the_lowest_form_eV": {"r²SCAN": 0.0}}, {"form": "B", "Al": {"neighbours_A": {"Ir": [2.65, 2.65, 2.65, 2.65, 2.69, 2.7, 2.77, 2.77, 2.77, 2.77, 2.81]}, "next_atom_beyond_those_A": 3.72, "Voronoi_volume_A3": 15.4, "from_the_nearest_Ir_site_A": 0.12, "Bader_charge_e": 2.27}, "emptiest_Ir_site_before_it_was_emptied": {"neighbours_A": {"Ir": [2.72, 2.72, 2.72, 2.72, 2.72, 2.72, 2.72, 2.72, 2.72, 2.72, 2.72, 2.72]}, "next_atom_beyond_those_A": 3.84, "Voronoi_volume_A3": 14.2}, "nearest_atom_to_that_site_now_A": 2.6, "Al_to_that_A": 2.6, "over_the_lowest_form_eV": {"r²SCAN": 0.11}}], "lowest_form_over_the_lowest_state_of_Al_here_eV": {"r²SCAN": 1.61, "PBEsol": 1.85, "RPBE": 1.52}, "main_hops": [{"hop": 1, "between_forms": ["B", "B"], "atoms_that_move_A": [["Al", 2.48]], "Al_at_the_top": {"neighbours_A": {"Ir": [2.42, 2.42, 2.42, 2.42]}, "next_atom_beyond_those_A": 2.98, "Voronoi_volume_A3": 17.5, "Bader_charge_e": 2.24}, "top_over_its_two_ends_eV": {"r²SCAN": [0.69, 0.69]}, "top_over_the_lowest_form_eV": {"r²SCAN": 0.81}}, {"hop": 2, "between_forms": ["B", "B"], "atoms_that_move_A": [["Ir", 2.68]], "Ir_at_the_top": {"neighbours_A": {"Al": [2.41], "Ir": [2.46, 2.5, 2.58, 2.8, 2.8, 3.06, 3.07]}, "next_atom_beyond_those_A": 3.48, "Voronoi_volume_A3": 17.8, "Bader_charge_e": -0.36}, "top_over_its_two_ends_eV": {"r²SCAN": [2.39, 2.39]}, "top_over_the_lowest_form_eV": {"r²SCAN": 2.5}}], "lowest_route_in_any_direction": {"hops_in_a_repeat": 4, "repeat_A": 2.72, "highest_hop": 2, "migration_barrier_eV": {"r²SCAN": 2.5, "PBEsol": 2.6, "RPBE": 2.33}}}, {"defect": "Al as an interstitial, or on a site beside an interstitial Ir atom", "not_calculated": "The learned potential put this defect's forms, and any routes that it found, over 1 eV above another's."}], "at_the_interface": [{"defect": "Al on a site", "searched": {"PET-MAD": {"starts": 66, "forms": 51}, "r²SCAN": {"forms": 7}}, "forms": [{"form": "A", "Al": {"height_A": -0.56, "neighbours_A": {"N": [1.9]}, "next_atom_beyond_those_A": 2.64, "Voronoi_volume_A3": 15.4, "from_the_nearest_Ir_site_A": 0.33, "Bader_charge_e": 2.26}, "over_the_lowest_form_eV": {"r²SCAN": 0.0}}, {"form": "B", "Al": {"height_A": -0.7, "neighbours_A": {"N": [1.89]}, "next_atom_beyond_those_A": 2.54, "Voronoi_volume_A3": 14.2, "from_the_nearest_Ir_site_A": 0.26, "Bader_charge_e": 2.32}, "over_the_lowest_form_eV": {"r²SCAN": 0.02}}, {"form": "C", "Al": {"height_A": -1.13, "neighbours_A": {"Ir": [2.53, 2.53, 2.62, 2.68, 2.68, 2.74, 2.76, 2.79, 2.82]}, "next_atom_beyond_those_A": 3.16, "Voronoi_volume_A3": 16.0, "from_the_nearest_Ir_site_A": 0.03, "Bader_charge_e": 2.19}, "over_the_lowest_form_eV": {"r²SCAN": 0.08}}], "lowest_form_over_the_lowest_state_of_Al_here_eV": {"r²SCAN": 0.08, "PBEsol": 0.31, "RPBE": 0.0}}, {"defect": "Al in place of Ir, with one Ir vacancy", "searched": {"PET-MAD": {"starts": 422, "forms": 431, "paths": 759}, "r²SCAN": {"forms": 33, "paths": 22, "further_tops_looked_at": 19}}, "forms": [{"form": "A", "Al": {"height_A": -1.04, "neighbours_A": {"Ir": [2.51, 2.59, 2.59, 2.66, 2.67, 2.74, 2.77, 2.82], "N": [2.68], "Si": [2.99]}, "next_atom_beyond_those_A": 3.39, "Voronoi_volume_A3": 16.4, "from_the_nearest_Ir_site_A": 0.15, "Bader_charge_e": 2.2}, "emptiest_Ir_site_before_it_was_emptied": {"height_A": -1.27, "neighbours_A": {"Si": [2.26], "Ir": [2.55, 2.6, 2.64, 2.66, 2.67, 2.67, 2.68, 2.74, 2.85], "N": [2.89, 2.95]}, "next_atom_beyond_those_A": 3.65, "Voronoi_volume_A3": 13.4}, "nearest_atom_to_that_site_now_A": 2.08, "Al_to_that_A": 2.62, "over_the_lowest_form_eV": {"r²SCAN": 0.0}}, {"form": "B", "Al": {"height_A": -1.11, "neighbours_A": {"Ir": [2.54, 2.55, 2.63, 2.64, 2.69, 2.73, 2.84, 2.88], "N": [3.12]}, "next_atom_beyond_those_A": 3.47, "Voronoi_volume_A3": 17.8, "from_the_nearest_Ir_site_A": 0.03, "Bader_charge_e": 2.07}, "emptiest_Ir_site_before_it_was_emptied": {"height_A": -1.03, "neighbours_A": {"Si": [2.39], "Ir": [2.63, 2.64, 2.66, 2.68, 2.7, 2.73, 2.75, 2.78, 2.92], "N": [3.04, 3.06]}, "next_atom_beyond_those_A": 3.34, "Voronoi_volume_A3": 14.7}, "nearest_atom_to_that_site_now_A": 2.48, "Al_to_that_A": 2.68, "over_the_lowest_form_eV": {"r²SCAN": 1.17}}, {"form": "C", "Al": {"height_A": -1.1, "neighbours_A": {"Ir": [2.54, 2.58, 2.64, 2.65, 2.67, 2.68, 2.79, 2.92], "N": [3.19]}, "next_atom_beyond_those_A": 3.41, "Voronoi_volume_A3": 17.7, "from_the_nearest_Ir_site_A": 0.07, "Bader_charge_e": 2.09}, "emptiest_Ir_site_before_it_was_emptied": {"height_A": -0.87, "neighbours_A": {"N": [2.12]}, "next_atom_beyond_those_A": 2.66, "Voronoi_volume_A3": 14.6}, "nearest_atom_to_that_site_now_A": 2.24, "Al_to_that_A": 2.69, "over_the_lowest_form_eV": {"r²SCAN": 1.64}}, {"form": "D", "Al": {"height_A": -3.19, "neighbours_A": {"Ir": [2.58, 2.6, 2.69, 2.71, 2.73, 2.74, 2.74, 2.75, 2.8, 2.8, 2.84]}, "next_atom_beyond_those_A": 3.51, "Voronoi_volume_A3": 15.4, "from_the_nearest_Ir_site_A": 0.11, "Bader_charge_e": 2.27}, "emptiest_Ir_site_before_it_was_emptied": {"height_A": -3.22, "neighbours_A": {"Ir": [2.63, 2.7, 2.71, 2.72, 2.72, 2.72, 2.73, 2.74, 2.74, 2.74, 2.74, 2.76]}, "next_atom_beyond_those_A": 3.74, "Voronoi_volume_A3": 14.2}, "nearest_atom_to_that_site_now_A": 2.4, "Al_to_that_A": 2.64, "over_the_lowest_form_eV": {"r²SCAN": 1.93}}, {"form": "E", "Al": {"height_A": -3.22, "neighbours_A": {"Ir": [2.54, 2.64, 2.71, 2.71, 2.71, 2.72, 2.72, 2.75, 2.77, 2.82, 2.84]}, "next_atom_beyond_those_A": 3.63, "Voronoi_volume_A3": 15.4, "from_the_nearest_Ir_site_A": 0.08, "Bader_charge_e": 2.27}, "emptiest_Ir_site_before_it_was_emptied": {"height_A": -3.26, "neighbours_A": {"Ir": [2.69, 2.7, 2.7, 2.71, 2.71, 2.71, 2.71, 2.72, 2.72, 2.73, 2.75, 2.83]}, "next_atom_beyond_those_A": 3.73, "Voronoi_volume_A3": 14.3}, "nearest_atom_to_that_site_now_A": 2.5, "Al_to_that_A": 2.64, "over_the_lowest_form_eV": {"r²SCAN": 2.02}}], "lowest_form_over_the_lowest_state_of_Al_here_eV": {"r²SCAN": 0.4, "PBEsol": 0.47, "RPBE": 0.29}, "main_hops": [{"hop": 1, "between_forms": ["D", "E"], "atoms_that_move_A": [["Al", 2.56]], "Al_at_the_top": {"height_A": -3.24, "neighbours_A": {"Ir": [2.44, 2.44, 2.45, 2.45, 2.72, 2.86, 2.98, 3.0]}, "next_atom_beyond_those_A": 3.54, "Voronoi_volume_A3": 17.2, "Bader_charge_e": 2.25}, "top_over_its_two_ends_eV": {"r²SCAN": [0.73, 0.65]}, "top_over_the_lowest_form_eV": {"r²SCAN": 2.66}}, {"hop": 2, "between_forms": ["one that isn't listed", "one that isn't listed"], "atoms_that_move_A": [["Ir", 2.65]], "Ir_at_the_top": {"height_A": -2.81, "neighbours_A": {"Ir": [2.44, 2.54, 2.62, 2.73, 2.76, 3.02], "Al": [2.46]}, "next_atom_beyond_those_A": 3.12, "Voronoi_volume_A3": 17.5, "Bader_charge_e": -0.36}, "top_over_the_lowest_form_eV": {"r²SCAN": 2.88}}, {"hop": 3, "between_forms": ["one that isn't listed", "one that isn't listed"], "atoms_that_move_A": [["Ir", 2.27]], "Ir_at_the_top": {"height_A": -0.84, "neighbours_A": {"N": [1.98]}, "next_atom_beyond_those_A": 2.41, "Voronoi_volume_A3": 18.8, "Bader_charge_e": -0.02, "moment_muB": 0.52}, "top_over_the_lowest_form_eV": {"r²SCAN": 2.94}}, {"hop": 4, "between_forms": ["C", "B"], "atoms_that_move_A": [["Ir", 2.43]], "Ir_at_the_top": {"height_A": -0.88, "neighbours_A": {"N": [2.08]}, "next_atom_beyond_those_A": 2.54, "Voronoi_volume_A3": 18.5, "Bader_charge_e": -0.11, "moment_muB": 0.66}, "top_over_its_two_ends_eV": {"r²SCAN": [1.33, 1.81]}, "top_over_the_lowest_form_eV": {"r²SCAN": 2.97}}], "lowest_route_along_[-101]": {"hops_in_a_repeat": 30, "repeat_A": {"[-101]": 6.8, "[1-21]": 11.77}, "highest_hop": 4, "migration_barrier_eV": {"r²SCAN": 2.97, "PBEsol": 3.32, "RPBE": 2.73}}, "lowest_route_along_[1-21]": {"hops_in_a_repeat": 30, "repeat_A": {"[-101]": 6.8, "[1-21]": 11.77}, "highest_hop": 4, "migration_barrier_eV": {"r²SCAN": 2.97, "PBEsol": 3.32, "RPBE": 2.73}}}, {"defect": "Al as an interstitial, or on a site beside an interstitial Ir atom", "searched": {"PET-MAD": {"starts": 311, "forms": 107, "paths": 395}, "r²SCAN": {"forms": 16, "paths": 13, "further_tops_looked_at": 3}}, "forms": [{"form": "A", "Al": {"height_A": 1.0, "neighbours_A": {"N": [1.88, 1.89, 1.9]}, "next_atom_beyond_those_A": 2.53, "Voronoi_volume_A3": 12.0, "from_the_nearest_Ir_site_A": 2.41, "Bader_charge_e": 2.47}, "host_atoms_well_off_their_sites": 1, "over_the_lowest_form_eV": {"r²SCAN": 0.0}}, {"form": "B", "Al": {"height_A": 1.02, "neighbours_A": {"N": [1.89, 1.89, 1.9]}, "next_atom_beyond_those_A": 2.53, "Voronoi_volume_A3": 12.1, "from_the_nearest_Ir_site_A": 2.42, "Bader_charge_e": 2.46}, "over_the_lowest_form_eV": {"r²SCAN": 0.1}}, {"form": "C", "Al": {"height_A": 0.61, "neighbours_A": {"N": [1.85, 1.91]}, "next_atom_beyond_those_A": 2.34, "Voronoi_volume_A3": 12.1, "from_the_nearest_Ir_site_A": 2.19, "Bader_charge_e": 2.37}, "over_the_lowest_form_eV": {"r²SCAN": 1.63}}, {"form": "D", "Al": {"height_A": 0.8, "neighbours_A": {"N": [2.02, 2.65], "Ir": [2.36, 2.43, 2.7], "Si": [2.52, 2.58]}, "next_atom_beyond_those_A": 2.85, "Voronoi_volume_A3": 14.3, "from_the_nearest_Ir_site_A": 2.22, "Bader_charge_e": 2.18}, "over_the_lowest_form_eV": {"r²SCAN": 1.67}}], "lowest_form_over_the_lowest_state_of_Al_here_eV": {"r²SCAN": 0.0, "PBEsol": 0.0, "RPBE": 0.15}, "main_hops": [{"hop": 1, "between_forms": ["C", "D"], "atoms_that_move_A": [["Al", 3.76]], "Al_at_the_top": {"height_A": 0.39, "neighbours_A": {"N": [1.73]}, "next_atom_beyond_those_A": 2.22, "Voronoi_volume_A3": 12.9, "Bader_charge_e": 2.34}, "top_over_its_two_ends_eV": {"r²SCAN": [2.32, 2.28]}, "top_over_the_lowest_form_eV": {"r²SCAN": 3.95}}], "lowest_route_along_[-101]": {"hops_in_a_repeat": 12, "repeat_A": {"[-101]": 6.8, "[1-21]": 11.77}, "highest_hop": 1, "migration_barrier_eV": {"r²SCAN": 3.95, "PBEsol": 4.3, "RPBE": 3.59}}, "lowest_route_along_[1-21]": {"hops_in_a_repeat": 12, "repeat_A": {"[-101]": 6.8, "[1-21]": 11.77}, "highest_hop": 1, "migration_barrier_eV": {"r²SCAN": 3.95, "PBEsol": 4.3, "RPBE": 3.59}}}], "result": {"in the perfect crystal": {"carried_in_r²SCAN_by": "Al in place of Ir, with one Ir vacancy", "activation_energy_eV": {"r²SCAN": 4.11, "PBEsol": 4.45, "RPBE": 3.85}}, "along [-101]": {"carried_in_r²SCAN_by": "Al in place of Ir, with one Ir vacancy", "activation_energy_eV": {"r²SCAN": 3.37, "PBEsol": 3.79, "RPBE": 3.03}}, "along [1-21]": {"carried_in_r²SCAN_by": "Al in place of Ir, with one Ir vacancy", "activation_energy_eV": {"r²SCAN": 3.37, "PBEsol": 3.79, "RPBE": 3.03}}, "easiest_top_over_the_lowest_state_in_the_perfect_crystal_eV": {"r²SCAN": 2.6, "PBEsol": 2.81, "RPBE": 2.36}, "easiest_direction_less_the_perfect_crystal_eV": {"r²SCAN": -0.74, "PBEsol": -0.66, "RPBE": -0.83}, "with_the_segregation_energy_counted": {"about": "That difference plus the segregation energy is the change in the activation energy of the flux of Al, while it's dilute and in equilibrium with the perfect crystal. A strongly bound one soon fills its sites, and then gains less.", "easiest_direction_less_the_perfect_crystal_eV": {"r²SCAN": -1.51, "PBEsol": -1.63, "RPBE": -1.49}, "agreement": "The methods agree on the sign. In r²SCAN, PBEsol and RPBE that flux has a lower activation energy along the interface. They span 0.14 eV, or 9% of the largest."}, "log10_rates": {"about": "The common logarithm of (kT/h) exp(−E/kT), per second, with that activation energy as E. The prefactor is assumed, and entropies and correlation are left out, so it may be off by a few powers of ten.", "at_100_C": {"easiest direction": {"r²SCAN": -32.6, "PBEsol": -38.3, "RPBE": -28.0, "spread": 10.3}, "perfect crystal": {"r²SCAN": -42.6, "PBEsol": -47.2, "RPBE": -39.1, "spread": 8.1}}, "at_400_C": {"easiest direction": {"r²SCAN": -12.1, "PBEsol": -15.2, "RPBE": -9.5, "spread": 5.7}, "perfect crystal": {"r²SCAN": -17.6, "PBEsol": -20.2, "RPBE": -15.7, "spread": 4.5}}}}, "structures": {"of": "Al in place of Ir, with one Ir vacancy, at the interface, relaxed in r²SCAN", "cell_A": [[13.5935, 0.0, 0.0], [-6.7967, 11.7723, 0.0], [-0.6622, -0.2067, 22.9038]], "interface_at_z_A": 11.45, "symbols": "Si Si Si N N N N Si Si Si N N N N Si Si Si N N N N Si Si Si N N N N Si Si Si N N N N Si Si Si N N N N Ir Ir Ir Ir Ir Ir Ir Ir Ir Ir Ir Ir Ir Ir Ir Ir Ir Ir Ir Ir Ir Ir Ir Ir Ir Si Si Si N N N N Si Si Si N N N N Si Si Si N N N N Si Si Si N N N N Si Si Si N N N N Si Si Si N N N N Si Si Si N N N N Si Si Si N N N N Si Si Si N N N N Si Si Si N N N N Si Si Si N N N N Si Si Si N N N N Si Si Si N N N N Si Si Si N N N N Si Si Si N N N N Si Si Si N N N N Si Si Si N N N N Si Si Si N N N N Ir Ir Ir Ir Ir Ir Ir Ir Ir Ir Ir Ir Ir Ir Ir Ir Ir Ir Ir Ir Ir Ir Ir Ir Ir Ir Ir Ir Ir Ir Ir Ir Ir Ir Ir Ir Ir Ir Ir Ir Ir Ir Ir Ir Ir Ir Ir Ir Ir Ir Ir Ir Ir Ir Ir Ir Ir Ir Ir Ir Ir Ir Ir Ir Ir Ir Ir Ir Ir Ir Ir Ir Ir Ir Ir Ir Ir Ir Ir Ir Ir Ir Ir Ir Ir Ir Ir Ir Ir Ir Ir Ir Ir Ir Ir Ir Ir Ir Al", "lowest_form_A": [[5.61, 6.45, 21.14], [5.18, 9.52, 21.12], [2.74, 7.61, 21.11], [4.51, 7.86, 21.19], [11.26, 1.14, 21.0], [6.98, 1.46, 20.96], [1.95, 9.21, 21.02], [-1.27, 10.36, 20.98], [5.24, 1.58, 21.0], [2.8, -0.15, 21.0], [4.52, 0.0, 20.96], [4.64, 4.96, 21.06], [0.15, 5.29, 21.01], [2.03, 1.41, 20.97], [-1.24, 2.53, 21.11], [-1.59, 5.54, 21.11], [9.57, 3.73, 21.11], [-2.28, 3.93, 21.22], [-2.25, 8.92, 20.96], [6.96, 9.41, 21.05], [8.92, 5.37, 21.01], [7.89, 1.44, 22.43], [1.34, 10.04, 22.41], [10.64, 0.28, 22.38], [8.87, -0.08, 22.37], [2.16, 6.59, 22.36], [6.79, 6.45, 22.38], [4.59, 10.53, 22.36], [1.22, 5.18, 22.38], [1.6, 2.21, 22.44], [4.23, 4.0, 22.45], [2.43, 3.82, 22.38], [-4.42, 10.78, 22.41], [-0.33, 10.41, 22.4], [4.72, 2.36, 22.41], [-5.6, 9.54, 22.44], [8.48, 6.34, 22.39], [-2.73, 8.15, 22.43], [-4.55, 8.06, 22.38], [9.01, 2.8, 22.5], [-0.15, 2.51, 22.5], [-2.12, 6.49, 22.5], [-5.7, 11.15, 1.58], [-0.18, 1.79, 1.44], [-1.62, 4.13, 1.64], [-2.97, 6.34, 1.38], [-4.31, 8.73, 1.58], [-3.0, 11.2, 1.44], [2.47, 1.74, 1.69], [0.95, 4.2, 1.37], [-0.32, 6.56, 1.46], [-1.6, 8.89, 1.68], [-0.25, 11.19, 1.43], [5.17, 1.8, 1.44], [3.69, 4.16, 1.59], [2.48, 6.6, 1.52], [1.13, 8.88, 1.57], [2.54, 11.29, 1.57], [7.84, 1.79, 1.68], [6.49, 4.16, 1.58], [5.15, 6.51, 1.66], [3.84, 8.86, 1.64], [5.26, 11.12, 1.53], [10.74, 1.87, 1.39], [9.22, 4.05, 1.47], [7.77, 6.46, 1.53], [6.52, 8.82, 1.66], [5.82, 6.32, 12.47], [5.25, 9.52, 12.42], [3.24, 6.9, 12.51], [4.78, 7.82, 12.47], [11.61, 1.08, 12.5], [6.89, 1.38, 12.48], [2.15, 9.65, 11.98], [-1.06, 10.34, 12.22], [5.23, 1.79, 12.38], [-4.05, 11.5, 12.41], [4.52, 0.07, 12.28], [4.29, 5.4, 12.64], [0.21, 5.38, 12.51], [1.86, 1.22, 12.48], [-1.14, 2.56, 12.49], [-1.51, 5.5, 12.48], [9.42, 3.76, 12.46], [-2.36, 3.86, 12.51], [-2.11, 8.91, 12.28], [7.03, 9.29, 12.34], [9.02, 5.41, 12.51], [8.01, 1.42, 13.78], [1.61, 10.21, 13.67], [10.9, 0.21, 13.78], [9.12, 0.05, 13.69], [2.27, 6.73, 13.92], [6.69, 6.36, 13.94], [4.79, 10.36, 13.86], [1.2, 5.31, 13.87], [1.53, 2.27, 13.81], [3.96, 4.16, 13.86], [2.25, 3.89, 13.76], [-4.48, 10.68, 13.88], [-0.16, 10.32, 13.75], [4.73, 2.59, 13.84], [-5.52, 9.3, 13.78], [8.46, 6.28, 13.85], [-2.7, 8.08, 13.72], [-4.47, 7.9, 13.73], [8.99, 2.88, 13.88], [-0.18, 2.58, 13.93], [-2.03, 6.44, 13.86], [5.61, 6.4, 15.32], [5.28, 9.47, 15.28], [2.78, 7.68, 15.27], [4.56, 7.84, 15.24], [11.36, 1.05, 15.27], [7.03, 1.45, 15.25], [2.06, 9.31, 15.16], [-1.18, 10.34, 15.19], [5.27, 1.65, 15.25], [-4.0, 11.6, 15.27], [4.56, 0.02, 15.18], [4.55, 4.98, 15.31], [0.22, 5.38, 15.32], [2.04, 1.43, 15.28], [-1.21, 2.51, 15.32], [-1.54, 5.57, 15.3], [9.56, 3.75, 15.3], [-2.26, 3.94, 15.27], [-2.21, 8.9, 15.21], [7.05, 9.3, 15.24], [8.88, 5.38, 15.31], [8.03, 1.44, 16.69], [1.56, 10.16, 16.64], [10.84, 0.19, 16.69], [9.08, 0.01, 16.67], [2.25, 6.84, 16.73], [6.58, 6.41, 16.76], [4.78, 10.34, 16.72], [1.23, 5.39, 16.73], [1.55, 2.32, 16.71], [4.04, 4.12, 16.74], [2.27, 3.94, 16.72], [-4.53, 10.74, 16.7], [-0.21, 10.32, 16.66], [4.78, 2.51, 16.7], [-5.56, 9.3, 16.7], [8.36, 6.24, 16.73], [-2.75, 8.06, 16.66], [-4.52, 7.86, 16.69], [9.06, 2.9, 16.74], [-0.22, 2.49, 16.75], [-2.02, 6.43, 16.73], [5.58, 6.43, 18.2], [5.25, 9.48, 18.18], [2.77, 7.68, 18.17], [4.53, 7.86, 18.19], [11.34, 1.04, 18.14], [7.03, 1.46, 18.13], [2.03, 9.3, 18.11], [-1.21, 10.34, 18.1], [5.26, 1.63, 18.13], [-4.03, 11.6, 18.14], [4.54, 0.01, 18.1], [4.55, 4.98, 18.18], [0.22, 5.4, 18.16], [2.02, 1.45, 18.15], [-1.23, 2.5, 18.19], [-1.55, 5.56, 18.18], [9.56, 3.75, 18.18], [-2.27, 3.94, 18.2], [-2.25, 8.89, 18.11], [7.02, 9.32, 18.14], [8.82, 5.37, 18.17], [8.02, 1.45, 19.57], [1.53, 10.14, 19.57], [10.82, 0.2, 19.58], [9.06, 0.0, 19.61], [2.26, 6.81, 19.61], [6.57, 6.43, 19.64], [4.74, 10.35, 19.61], [1.21, 5.38, 19.6], [1.53, 2.32, 19.58], [4.05, 4.12, 19.62], [2.26, 3.94, 19.64], [-4.54, 10.74, 19.58], [-0.23, 10.33, 19.55], [4.76, 2.5, 19.57], [-5.6, 9.31, 19.6], [8.33, 6.23, 19.6], [-2.77, 8.04, 19.56], [-4.55, 7.86, 19.62], [9.05, 2.9, 19.63], [-0.24, 2.48, 19.64], [-2.04, 6.42, 19.63], [-4.34, 10.39, 3.76], [1.07, 0.99, 3.81], [-0.28, 3.35, 3.8], [-1.63, 5.71, 3.81], [-2.98, 8.03, 3.81], [-1.63, 10.46, 3.75], [3.85, 0.97, 3.75], [2.42, 3.34, 3.83], [1.06, 5.7, 3.64], [-0.26, 8.05, 3.79], [1.09, 10.44, 3.74], [6.49, 0.97, 3.75], [5.14, 3.34, 3.75], [3.76, 5.71, 3.78], [2.42, 8.08, 3.77], [3.82, 10.44, 3.78], [9.24, 1.02, 3.84], [7.89, 3.36, 3.79], [6.52, 5.68, 3.79], [5.16, 8.06, 3.83], [6.53, 10.42, 3.8], [11.96, 1.02, 3.65], [10.61, 3.36, 3.8], [9.26, 5.68, 3.65], [7.9, 8.03, 3.77], [-3.02, 9.63, 5.96], [2.42, 0.21, 6.0], [1.06, 2.56, 6.0], [-0.26, 4.91, 5.96], [-1.62, 7.27, 6.0], [-0.29, 9.63, 6.0], [5.15, 0.2, 6.02], [3.8, 2.55, 5.99], [2.43, 4.93, 5.97], [1.1, 7.28, 6.01], [2.43, 9.64, 5.97], [7.86, 0.21, 5.99], [6.53, 2.56, 5.98], [5.14, 4.9, 5.97], [3.77, 7.28, 6.02], [5.16, 9.63, 6.03], [10.61, 0.2, 5.99], [9.24, 2.59, 6.01], [7.87, 4.93, 5.99], [6.51, 7.26, 6.02], [-5.72, 9.63, 5.98], [-0.3, 0.2, 6.01], [-1.65, 2.54, 5.97], [-3.01, 4.93, 5.99], [-4.37, 7.26, 5.96], [-1.66, 8.86, 8.2], [-3.0, 11.17, 8.18], [2.45, 1.75, 8.24], [1.08, 4.14, 8.2], [-0.26, 6.49, 8.17], [1.04, 8.87, 8.19], [-0.29, 11.2, 8.26], [5.18, 1.76, 8.19], [3.78, 4.14, 8.18], [2.39, 6.49, 8.36], [3.75, 8.85, 8.21], [2.43, 11.19, 8.2], [7.9, 1.78, 8.2], [6.52, 4.13, 8.18], [5.13, 6.46, 8.19], [6.49, 8.84, 8.22], [5.13, 11.16, 8.33], [10.62, 1.79, 8.22], [9.24, 4.16, 8.23], [7.88, 6.52, 8.26], [-4.37, 8.83, 8.23], [-5.76, 11.22, 8.21], [-0.29, 1.75, 8.25], [-1.62, 4.14, 8.15], [-3.07, 6.54, 8.22], [3.89, 0.9, 10.32], [2.44, 3.32, 10.34], [0.98, 5.6, 10.55], [2.25, 7.99, 10.69], [0.76, 10.26, 10.6], [6.71, 1.0, 10.41], [5.2, 3.26, 10.41], [3.79, 5.55, 10.49], [5.03, 7.99, 10.34], [3.69, 10.35, 10.62], [9.28, 1.01, 10.32], [7.92, 3.36, 10.44], [6.51, 5.68, 10.38], [7.78, 8.1, 10.52], [6.53, 10.43, 10.52], [11.87, 0.93, 10.48], [10.67, 3.41, 10.42], [9.2, 5.81, 10.5], [-2.98, 8.18, 10.44], [-4.41, 10.43, 10.33], [1.16, 1.03, 10.52], [-0.25, 3.26, 10.4], [-1.68, 5.8, 10.24], [-0.4, 8.05, 10.41]], "top_of_the_easiest_route_A": [[5.61, 6.45, 21.14], [5.18, 9.52, 21.12], [2.74, 7.61, 21.11], [4.51, 7.86, 21.19], [11.26, 1.14, 21.0], [6.98, 1.46, 20.96], [1.95, 9.21, 21.02], [-1.27, 10.36, 20.98], [5.24, 1.58, 21.0], [2.8, -0.15, 21.0], [4.52, 0.0, 20.96], [4.64, 4.96, 21.06], [0.15, 5.29, 21.01], [2.03, 1.41, 20.97], [-1.24, 2.53, 21.11], [-1.59, 5.54, 21.11], [9.57, 3.73, 21.11], [-2.28, 3.93, 21.22], [-2.25, 8.92, 20.96], [6.96, 9.41, 21.05], [8.92, 5.37, 21.01], [7.89, 1.44, 22.43], [1.34, 10.04, 22.41], [10.64, 0.28, 22.38], [8.87, -0.08, 22.37], [2.16, 6.59, 22.36], [6.79, 6.45, 22.38], [4.59, 10.53, 22.36], [1.22, 5.18, 22.38], [1.6, 2.21, 22.44], [4.23, 4.0, 22.45], [2.43, 3.82, 22.38], [-4.42, 10.78, 22.41], [-0.33, 10.41, 22.4], [4.72, 2.36, 22.41], [-5.6, 9.54, 22.44], [8.48, 6.34, 22.39], [-2.73, 8.15, 22.43], [-4.55, 8.06, 22.38], [9.01, 2.8, 22.5], [-0.15, 2.51, 22.5], [-2.12, 6.49, 22.5], [-5.7, 11.15, 1.58], [-0.18, 1.79, 1.44], [-1.62, 4.13, 1.64], [-2.97, 6.34, 1.38], [-4.31, 8.73, 1.58], [-3.0, 11.2, 1.44], [2.47, 1.74, 1.69], [0.95, 4.2, 1.37], [-0.32, 6.56, 1.46], [-1.6, 8.89, 1.68], [-0.25, 11.19, 1.43], [5.17, 1.8, 1.44], [3.69, 4.16, 1.59], [2.48, 6.6, 1.52], [1.13, 8.88, 1.57], [2.54, 11.29, 1.57], [7.84, 1.79, 1.68], [6.49, 4.16, 1.58], [5.15, 6.51, 1.66], [3.84, 8.86, 1.64], [5.26, 11.12, 1.53], [10.74, 1.87, 1.39], [9.22, 4.05, 1.47], [7.77, 6.46, 1.53], [6.52, 8.82, 1.66], [5.74, 6.28, 12.47], [5.22, 9.5, 12.44], [3.18, 6.88, 12.47], [4.74, 7.8, 12.46], [11.34, 1.05, 12.51], [6.79, 1.3, 12.51], [2.13, 9.65, 11.97], [-1.47, 10.38, 12.45], [5.16, 1.82, 12.42], [-4.23, 11.55, 12.46], [4.3, 0.19, 12.49], [4.21, 5.37, 12.64], [0.05, 5.12, 12.54], [1.67, 1.23, 12.49], [-1.31, 2.45, 12.47], [-1.63, 5.46, 12.5], [9.33, 3.73, 12.44], [-2.43, 3.81, 12.44], [-2.4, 8.91, 12.5], [6.98, 9.3, 12.37], [9.0, 5.4, 12.54], [7.92, 1.39, 13.79], [1.49, 10.18, 13.65], [10.77, 0.15, 13.82], [9.01, 0.0, 13.73], [2.16, 6.72, 13.86], [6.6, 6.29, 13.94], [4.72, 10.32, 13.89], [1.11, 5.27, 13.85], [1.42, 2.26, 13.82], [3.88, 4.16, 13.89], [2.17, 3.87, 13.78], [-4.6, 10.68, 13.91], [-0.29, 10.3, 13.75], [4.69, 2.62, 13.88], [-5.61, 9.27, 13.82], [8.36, 6.23, 13.87], [-2.85, 8.0, 13.85], [-4.6, 7.84, 13.84], [8.92, 2.85, 13.88], [-0.3, 2.51, 13.88], [-2.11, 6.39, 13.9], [5.53, 6.38, 15.33], [5.21, 9.44, 15.3], [2.69, 7.65, 15.24], [4.47, 7.82, 15.24], [11.28, 1.02, 15.28], [6.96, 1.43, 15.28], [1.97, 9.28, 15.14], [-1.26, 10.31, 15.24], [5.21, 1.64, 15.27], [-4.08, 11.58, 15.29], [4.49, 0.0, 15.22], [4.46, 4.98, 15.34], [0.16, 5.35, 15.32], [1.97, 1.42, 15.27], [-1.3, 2.47, 15.3], [-1.6, 5.52, 15.33], [9.49, 3.72, 15.3], [-2.34, 3.9, 15.27], [-2.3, 8.87, 15.28], [6.97, 9.26, 15.28], [8.81, 5.35, 15.33], [7.97, 1.42, 16.7], [1.51, 10.14, 16.63], [10.78, 0.17, 16.71], [9.02, -0.02, 16.68], [2.19, 6.83, 16.71], [6.53, 6.39, 16.76], [4.72, 10.32, 16.74], [1.18, 5.37, 16.73], [1.49, 2.3, 16.71], [3.98, 4.11, 16.76], [2.22, 3.93, 16.73], [-4.59, 10.72, 16.72], [-0.26, 10.3, 16.67], [4.73, 2.5, 16.72], [-5.62, 9.27, 16.72], [8.3, 6.22, 16.74], [-2.8, 8.02, 16.72], [-4.57, 7.84, 16.73], [9.01, 2.87, 16.75], [-0.28, 2.46, 16.73], [-2.08, 6.4, 16.76], [5.54, 6.42, 18.21], [5.21, 9.47, 18.19], [2.73, 7.66, 18.16], [4.5, 7.84, 18.19], [11.31, 1.03, 18.15], [7.0, 1.45, 18.14], [2.0, 9.28, 18.1], [-1.25, 10.33, 18.12], [5.22, 1.62, 18.15], [-4.07, 11.58, 18.15], [4.5, -0.0, 18.12], [4.51, 4.97, 18.19], [0.19, 5.38, 18.17], [1.99, 1.44, 18.14], [-1.26, 2.48, 18.18], [-1.58, 5.54, 18.2], [9.53, 3.73, 18.19], [-2.3, 3.92, 18.21], [-2.28, 8.88, 18.15], [6.98, 9.3, 18.17], [8.79, 5.35, 18.18], [8.01, 1.44, 19.57], [1.52, 10.14, 19.56], [10.81, 0.19, 19.59], [9.04, -0.01, 19.61], [2.24, 6.8, 19.6], [6.55, 6.43, 19.63], [4.72, 10.34, 19.62], [1.2, 5.37, 19.6], [1.51, 2.31, 19.58], [4.03, 4.11, 19.63], [2.25, 3.94, 19.64], [-4.56, 10.73, 19.58], [-0.24, 10.32, 19.55], [4.74, 2.49, 19.58], [-5.61, 9.31, 19.61], [8.31, 6.22, 19.6], [-2.79, 8.03, 19.58], [-4.57, 7.85, 19.64], [9.04, 2.89, 19.64], [-0.26, 2.48, 19.63], [-2.06, 6.41, 19.64], [-4.33, 10.4, 3.76], [1.08, 1.0, 3.79], [-0.25, 3.35, 3.79], [-1.6, 5.7, 3.8], [-2.96, 8.04, 3.82], [-1.62, 10.47, 3.74], [3.87, 0.98, 3.73], [2.44, 3.34, 3.83], [1.08, 5.7, 3.63], [-0.25, 8.06, 3.77], [1.11, 10.45, 3.74], [6.5, 0.97, 3.74], [5.16, 3.35, 3.74], [3.78, 5.72, 3.77], [2.44, 8.08, 3.77], [3.84, 10.46, 3.76], [9.29, 1.04, 3.81], [7.92, 3.37, 3.79], [6.53, 5.69, 3.79], [5.17, 8.07, 3.84], [6.55, 10.44, 3.82], [11.98, 1.03, 3.64], [10.63, 3.37, 3.82], [9.28, 5.69, 3.65], [7.91, 8.04, 3.77], [-2.98, 9.64, 5.96], [2.45, 0.21, 5.96], [1.1, 2.57, 6.01], [-0.23, 4.93, 5.96], [-1.6, 7.27, 5.97], [-0.25, 9.64, 5.96], [5.18, 0.23, 5.99], [3.83, 2.56, 5.98], [2.46, 4.94, 5.97], [1.13, 7.28, 5.98], [2.47, 9.65, 5.97], [7.92, 0.24, 5.94], [6.56, 2.57, 5.97], [5.18, 4.92, 5.94], [3.8, 7.28, 6.01], [5.19, 9.64, 6.02], [10.65, 0.22, 5.99], [9.29, 2.6, 6.02], [7.9, 4.95, 5.98], [6.54, 7.28, 6.02], [-5.69, 9.64, 5.98], [-0.27, 0.23, 6.03], [-1.6, 2.58, 5.99], [-2.98, 4.95, 6.0], [-4.36, 7.28, 5.96], [-1.62, 8.83, 8.12], [-2.97, 11.19, 8.14], [2.47, 1.78, 8.22], [1.13, 4.14, 8.16], [-0.22, 6.47, 8.2], [1.11, 8.84, 8.15], [-0.18, 11.27, 8.14], [5.2, 1.8, 8.18], [3.82, 4.16, 8.16], [2.46, 6.5, 8.29], [3.81, 8.85, 8.19], [2.5, 11.22, 8.16], [7.94, 1.8, 8.19], [6.55, 4.15, 8.18], [5.17, 6.47, 8.18], [6.52, 8.86, 8.23], [5.19, 11.2, 8.34], [10.69, 1.82, 8.24], [9.28, 4.18, 8.22], [7.9, 6.53, 8.26], [-4.34, 8.86, 8.24], [-5.71, 11.25, 8.22], [-0.24, 1.8, 8.29], [-1.55, 4.19, 8.21], [-3.06, 6.56, 8.19], [-0.28, 8.07, 10.28], [-1.45, 10.41, 10.18], [3.98, 0.9, 10.4], [2.32, 8.03, 10.59], [1.17, 10.4, 10.36], [6.72, 1.0, 10.44], [5.27, 3.28, 10.41], [3.71, 5.52, 10.47], [5.08, 7.99, 10.33], [3.8, 10.36, 10.65], [9.33, 1.03, 10.34], [8.0, 3.37, 10.42], [6.5, 5.68, 10.38], [7.84, 8.12, 10.5], [6.58, 10.43, 10.5], [11.96, 0.99, 10.54], [10.73, 3.44, 10.36], [9.2, 5.83, 10.51], [-2.95, 8.26, 10.6], [-4.38, 10.52, 10.34], [1.17, 1.18, 10.49], [0.44, 4.59, 10.57], [-1.74, 5.94, 10.28], [2.61, 3.26, 10.37]]}, "run_times": ["search for forms and paths on the learned potential PET-MAD, 30 runs (107 to 294 atoms): 3 to 2,574 s each on 8 vCPUs (AMD EPYC, AMD EPYC 9755, Intel Xeon).", "search for forms and paths on the learned potential PET-MAD, 3 runs (292 to 294 atoms): 46 to 24,791 s each on 16 vCPUs (AMD EPYC, AMD EPYC 9755).", "force constants on the learned potential PET-MAD, from which DFT's optimiser starts, 33 runs (292 to 294 atoms): 104 to 866 s each on 8 vCPUs (AMD EPYC, AMD EPYC 9755, Intel Xeon).", "r²SCAN relaxations of forms, paths and saddles in the DFT code, 40 runs (292 to 294 atoms): 13 to 275 s each on one H100.", "r²SCAN single point, with a search for lower electronic states, in the DFT code, 18 runs (108 to 294 atoms): 49 to 147 s each on one H100.", "PBEsol stresses of the perfect crystal, for its lattice, in the DFT code (1 atoms): 5 s on 16 vCPUs (AMD EPYC).", "PBEsol single point, with a search for lower electronic states, in the DFT code, 10 runs (107 to 294 atoms): 22 to 51 s each on one H100.", "RPBE stresses of the perfect crystal, for its lattice, in the DFT code (1 atoms): 5 s on 16 vCPUs (AMD EPYC).", "RPBE single point, with a search for lower electronic states, in the DFT code, 10 runs (107 to 294 atoms): 23 to 70 s each on one H100.", "r²SCAN single point, with a search for lower electronic states, in the DFT code, 2 runs (108 to 293 atoms): 49 to 99 s each on one H200.", "PBEsol single point, with a search for lower electronic states, in the DFT code, 2 runs (108 to 293 atoms): 20 to 51 s each on one H200.", "RPBE single point, with a search for lower electronic states, in the DFT code, 2 runs (108 to 293 atoms): 27 to 45 s each on one H200.", "r²SCAN relaxations of forms, paths and saddles in the DFT code, 5 runs (107 to 108 atoms): 408 to 703 s each on 8 vCPUs (AMD EPYC 9755).", "r²SCAN single point, with a search for lower electronic states, in the DFT code, 4 runs (107 atoms): 439 to 710 s each on 16 vCPUs (AMD EPYC, AMD EPYC 9755, Intel Xeon, Intel Xeon 6975P-C)."]}